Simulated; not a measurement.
{"formula": "C9H16B10O", "space_group": "P-1", "property": "band gap", "method": {"name": "HSE06, without phonons or spin–orbit coupling, but for the values that name the coupling", "program": "dft", "known_error": "In our tests on crystals of molecules or rare-gas atoms, HSE06's gap was 2 to 4.6 eV narrower than our G₀W₀'s and 3.8 narrower than one measured band gap, though 0.3 above one edge of absorption."}, "notes": ["Coordinates of k are in the reciprocal axes of the conventional cell."], "values": {"band_gap_eV": 4.76, "gap_type": "indirect, but nearly direct", "valence_top_at": "zone-boundary point k = (0, 0.5, 0)", "conduction_bottom_at": "zone-boundary point k = (0, 0, 0.5)", "least_direct_gap_eV": 4.77, "least_direct_gap_at": "zone-boundary point k = (0, 0, 0.5)", "band_gap_with_spin_orbit_eV": 4.76}, "structure": {"cell": {"a": 6.562, "b": 7.608, "c": 14, "alpha": 82.89, "beta": 89.34, "gamma": 67.32}, "sites": [["C", "2i", 0.0606, 0.3111, 0.0754], ["C", "2i", 0.0507, 0.5645, 0.8599], ["C", "2i", 0.0565, 0.7734, 0.9716], ["C", "2i", 0.0877, 0.6716, 0.6396], ["C", "2i", 0.2202, 0.4597, 0.6653], ["C", "2i", 0.2731, 0.5281, 0.8413], ["C", "2i", 0.2768, 0.7389, 0.9532], ["C", "2i", 0.3539, 0.3832, 0.7743], ["C", "2i", 0.3872, 0.6157, 0.8872], ["H", "2i", 0.0253, 0.1348, 0.9748], ["H", "2i", 0.045, 0.6446, 0.4089], ["H", "2i", 0.0814, 0.289, 0.337], ["H", "2i", 0.0833, 0.7062, 0.5616], ["H", "2i", 0.1115, 0.0057, 0.7542], ["H", "2i", 0.1625, 0.7566, 0.6719], ["H", "2i", 0.2309, 0.2855, 0.0599], ["H", "2i", 0.2296, 0.9194, 0.3915], ["H", "2i", 0.255, 0.8224, 0.1802], ["H", "2i", 0.363, 0.8064, 0.9918], ["H", "2i", 0.3507, 0.1344, 0.9043], ["H", "2i", 0.3532, 0.3933, 0.5041], ["H", "2i", 0.37, 0.9819, 0.5691], ["H", "2i", 0.3825, 0.1561, 0.2358], ["H", "2i", 0.4256, 0.4937, 0.3406], ["H", "2i", 0.4408, 0.4163, 0.1278], ["B", "2i", 0.1198, 0.3407, 0.7577], ["B", "2i", 0.1245, 0.2959, 0.6363], ["B", "2i", 0.2147, 0.1015, 0.7322], ["B", "2i", 0.3607, 0.1617, 0.8194], ["B", "2i", 0.3638, 0.319, 0.5843], ["B", "2i", 0.3659, 0.0887, 0.6248], ["B", "2i", 0.3986, 0.8541, 0.3521], ["B", "2i", 0.4055, 0.8076, 0.2308], ["B", "2i", 0.4889, 0.9915, 0.2619], ["B", "2i", 0.4988, 0.6138, 0.3264], ["O", "2i", 0.0425, 0.535, 0.1878]], "relaxed_in": "r²SCAN+rVV10", "starting_structure": "a measured one from the Crystallography Open Database"}, "ground_state": {"method": "r²SCAN+rVV10", "program": "dft", "energy_above_hull_meV_per_atom": 160, "band_gap_eV": 4.0, "magnetic_order": "none"}, "notes_on_the_results": {"notes": ["Spin–orbit coupling doesn't change the gap in r²SCAN on this structure, and so is taken not to change HSE06's."]}, "run_times": {"this_property": ["HSE06 single point with band energies (72 atoms, 12 k-points, bands at 6 k-points): 37 s on 32 vCPUs (Intel Xeon).", "r²SCAN single point, 2 runs (72 atoms): 5 s (18 k-points) and 23 s (72 k-points) on 16 vCPUs (AMD EPYC).", "r²SCAN single point with band energies, 2 runs (72 atoms, 18 k-points): 18 s (bands at 25 k-points) and 29 s (bands at 81 k-points) on 16 vCPUs (AMD EPYC).", "r²SCAN+SOC single point with band energies (72 atoms, 18 k-points, with a search for the band edges over many further k-points): 36 s on 16 vCPUs (AMD EPYC).", "Together these used 49 vCPU-minutes.", "Of these, the runs added for a study of the band edges with spin–orbit coupling (methods run: r²SCAN, r²SCAN+SOC) used 30 vCPU-minutes.", "A calculation may also rest on runs that weren't added for it."]}}